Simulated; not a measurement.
{"formula": "Zr3Mn2Ga", "space_group": "P4/mmm", "property": "optical response and colour of a metal", "method": {"name": "r²SCAN", "program": "dft", "known_error": "In our tests on 21 metals, its reflectance near 633 nm missed the measured one by 4 percentage points in the median, but by 19 to 28 in copper, TiN and AuAl₂, and in an earlier test by 38 in VN."}, "notes": ["The spectrum is that of independent particles, without local fields or spin–orbit coupling. The free electrons' damping isn't calculated, but taken as 0.1 eV. The transitions between bands are smeared by 0.1 eV, and their lifetimes, which would smooth peaks and dips, are left out.", "A reflectance is a flat surface's at normal incidence, and the colour is that of its mirror reflection in daylight. They and ε are means over polarisations. The film is free-standing and has that mean ε, and the sunlight is AM1.5G. The sphere is far smaller than the wavelength, and a value for a range is a mean over photon energy.", "These are the figures of the magnetic order that is given, and can change much with that order. The plasma energy and colour can be far off if the moments are false.", "The lowest plasmon is taken as the first energy at which ε₁ rises through zero with an ε₂ under 2, or under 5 if that zero is sharp. The strongest peak of energy loss can lie far higher. Over 8 eV ε₁ often grazes zero, so the plasmon can be many eV wide, and another zero could have counted. Its energy hasn't been tested against measurement.", "The remaining notes are on the crystal's structure and ground state.", "r²SCAN can give a metal moments that are too large, or that the real one lacks, and can choose the wrong order.", "r²SCAN's large moments on Mn made several metals' volumes over 5% too large in our tests."], "caution": "The crystal's structure or ground state is in some doubt; see the notes after the results.", "structure": {"cell": {"a": 3.081, "c": 11.92}, "sites": [["Zr", "1a", 0, 0, 0], ["Zr", "2g", 0, 0, 0.3355], ["Mn", "2h", 0.5, 0.5, 0.1673], ["Ga", "1d", 0.5, 0.5, 0.5]], "relaxed_in": "r²SCAN", "starting_structure": "a guess, made by putting other elements into a known structure and scaling its cell"}, "values": {"unscreened_plasma_energy_of_free_electrons_eV": 2.5, "least_unscreened_plasma_energy_over_polarisations_eV": 1.77, "polarisation_of_plasmon_and_onset": "across c", "lowest_plasmon_eV": 15.62, "interband_onset_eV": null, "reflectance_percent": {"450 nm": 49, "550 nm": 60, "633 nm": 60, "650 nm": 60}, "permittivity_at_633_nm": {"ε1": -3.1, "ε2": 25}, "interband_ε2": {"0.5 eV": 59, "0.75 eV": 46, "1 eV": 40, "1.25 eV": 34, "1.5 eV": 39, "2 eV": 25, "3 eV": 15, "5 eV": 8.6}, "plasmonic_quality_−ε1/ε2_at_633_nm": 0.12, "colour_CIELAB": {"L*": 81, "a*": -2, "b*": 9, "C*": 9}, "sunlight_absorbed_by_an_opaque_piece_percent": 41, "daylight_through_a_10_nm_film_percent": 21, "width_of_hyperbolic_range_eV": 0.0, "absorption_of_a_small_sphere_in_water_um2_per_um3": {"400 to 700 nm": 15, "700 to 1350 nm": 3.6}, "mean_interband_ε2_from_800_to_2500_nm": 42}, "ground_state": {"method": "r²SCAN", "program": "dft", "energy_above_hull_meV_per_atom": 142, "magnetic_order": "antiferromagnetic"}, "notes_on_the_results": {"notes": ["The free electrons' plasma energy is 2.50 eV (2.8 across c and 1.8 along c). The plasmon is given for light polarised across c, where the crystal conducts best. That polarisation's ε₁ first rises through zero at 0.54 eV, but with an ε₂ of 59 that is too damped to count as a plasmon. The lowest zero that is sharp, or has little loss, is the plasmon at 15.62 eV.", "For light polarised across c, the ε₂ of the transitions between bands is already over 1 at 0.3 eV, the lowest energy that is looked at, so no onset is given. A clear window, in which it stays under 1 just above the plasmon, is looked for only where the plasmon lies under 5 eV.", "The absorption of a small sphere of it in water has no strong, clear peak between 0.5 and 5 eV, but rises to 62 μm² per μm³ by 5 eV. The sphere's plasmon needs ε₁ near −3.5 and a small ε₂.", "From 3.35 eV to 3.93 eV, ε₁ is negative for one polarisation and positive for another, and that is the widest of several such stretches. But to count as hyperbolic it has to be larger in size than ε₂ in both, and no such range is 0.05 eV wide. Within that stretch it comes nearest at 3.80 eV, where ε is −2.6 + 15i across c and 0.88 + 11i along c.", "The remaining notes are on the crystal's structure and ground state.", "The crystal's relaxation moved far from the starting structure."]}, "run_times": {"this_property": ["r²SCAN single point with independent-particle optics (6 atoms, 768 k-points, 192-point k-mesh for the optics, 99 bands, k·p interpolation between the k-points, spin-polarised): 85 s on 4 vCPUs (AMD EPYC)."]}}